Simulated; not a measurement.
{"formula": "V2P2O7", "space_group": "C2/m", "property": "band gap", "method": {"name": "HSE06, without phonons or spin–orbit coupling", "program": "dft", "known_error": "In our tests on seven magnetic oxides of Ti or V, HSE06's gap was 0.9 to 2.2 eV wider than the measured one."}, "notes": ["Whether the gap is direct is judged in the zone of the magnetic cell, which is twice as large as the crystal's primitive cell and folds its bands.", "Excitations within a partly filled d shell can absorb light far below this gap.", "The remaining notes are on the crystal's structure and ground state.", "r²SCAN+U can choose the wrong magnetic order, or give one to a crystal that really has none."], "caution": "The crystal's structure or ground state is in some doubt; see the notes after the results.", "structure": {"cell": {"a": 6.56, "b": 8.458, "c": 4.532, "beta": 100.98}, "sites": [["V", "4g", 0, 0.3149, 0], ["P", "4i", 0.2193, 0, 0.4102], ["O", "2c", 0, 0, 0.5], ["O", "4i", 0.3698, 0, 0.711], ["O", "8j", 0.2316, 0.1503, 0.229]], "relaxed_in": "r²SCAN+U (U = 1 eV on V)", "starting_structure": "a calculated one from the Alexandria database"}, "values": {"band_gap_eV": 4.29, "gap_type": "indirect", "least_direct_gap_eV": 4.33, "sizes_of_the_largest_moments_within_atomic_spheres_μB": {"V": 2.27}}, "ground_state": {"method": "r²SCAN+U", "program": "dft", "energy_above_hull_meV_per_atom": 23, "band_gap_eV": 3.31, "magnetic_order": "antiferromagnetic"}, "notes_on_the_results": {"notes": ["The remaining notes are on the crystal's structure and ground state.", "Another structure of this formula, one from the Materials Project in space group P2_1/c, lies 7 meV per atom below the crystal."]}, "run_times": {"this_property": ["HSE06 single point with band energies (22 atoms, 30 k-points, bands at 8 k-points, spin-polarised): 45 s on 16 vCPUs (AMD EPYC)."]}}